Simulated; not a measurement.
{"formula": "CuRh5Se8", "space_group": "F-43m", "property": "relaxed structure and formation energy", "method": {"name": "r²SCAN", "program": "dft", "known_error": "On compounds other than oxides and halides in our tests, it missed measured formation enthalpies by 0.06 eV per atom and volumes by 1.6% on average. Its competing phases and elements may have used any of our builds. Put on one zero, their energies agreed within 0.13 meV per atom in nine of ten, but about one magnetic run in fifty ended in another state."}, "notes": ["A learned potential took the relaxation's first steps, and DFT finished it. No distortion of lower symmetry was looked for, except any that an order of spins or orbitals brings, so the crystal may be unstable against one.", "The hull is built from a list of measured and predicted phases of these elements, in the same method. Most of those were relaxed by a learned potential and then loosely by DFT, which in a few left the potential's cell as it was.", "In our tests the cohesive energies of 22 transition metals missed by 0.4 eV per atom on average, and a compound carries its elements' errors in proportion.", "The states at the Fermi level are averaged over about 0.1 eV.", "A label such as Rh1 counts that element's sites, in the structure's order.", "The formation energy is relative to fcc Cu, fcc Rh and trigonal Se.", "Our list of phases has no other structure of this formula, so none was compared."], "caution": "Some of these results are doubtful; see the notes after them.", "structure": {"cell": {"a": 10.311}, "sites": [["Cu", "4a", 0, 0, 0], ["Rh", "4c", 0.25, 0.25, 0.25], ["Rh", "16e", 0.6262, 0.6262, 0.6262], ["Se", "16e", 0.3839, 0.3839, 0.3839], ["Se", "16e", 0.866, 0.866, 0.866]], "relaxed_in": "r²SCAN", "before_relaxation": {"source": "a calculated one from the Alexandria database", "space_group": "F-43m", "cell": {"a": 10.404}, "sites": [["Cu", "4a", 0, 0, 0], ["Rh", "4c", 0.25, 0.25, 0.25], ["Rh", "16e", 0.6262, 0.6262, 0.6262], ["Se", "16e", 0.3841, 0.3841, 0.3841], ["Se", "16e", 0.8657, 0.8657, 0.8657]]}}, "values": {"formation_energy_eV_per_atom": -0.461, "energy_above_hull_meV_per_atom": 28, "cohesive_energy_eV_per_atom": 4.13, "band_gap_eV": 0.0, "states_at_fermi_level_per_eV_per_atom": 0.46, "unenhanced_sommerfeld_coefficient_mJ_per_K2_per_mol_of_atoms": 1.09, "density_g_per_cm3": 7.33, "volume_Å3_per_atom": 19.57, "magnetic_order": "antiferromagnetic", "kind_of_order_is_decided_in_this_method": true, "net_moment_μB_per_formula_unit": 0.0, "dimensions_of_bonding": 3, "is_polar": false, "nearest_neighbours_Å": {"Cu–Se": 2.39, "Rh–Se": 2.39}, "neighbours": {"Cu": "4 Se at 2.39 Å [CuSe₄ tetrahedron]", "Rh1": "4 Se at 2.39 Å [RhSe₄ tetrahedron]", "Rh2": "6 Se (3 at 2.48 and 3 at 2.50 Å) [RhSe₆ octahedron, angles 85 to 94°]", "Se1": "4 Rh (1 at 2.39 and 3 at 2.50 Å)", "Se2": "1 Cu at 2.39 Å and 3 Rh at 2.48 Å"}, "shortest_distances_of_other_pairs_Å": {"Rh–Rh": 3.61}, "lowest_mixture_of_other_formulas": [{"formula": "Rh3Se4", "space_group": "C2/m", "share_of_atoms": 0.5, "formation_energy_eV_per_atom": -0.495, "structure_is_by_analogy": true}, {"formula": "CuRh2Se4", "space_group": "Fd-3m", "share_of_atoms": 0.5, "formation_energy_eV_per_atom": -0.483, "structure_is_from": "the Materials Project"}], "energy_above_that_mixture_meV_per_atom": 28}, "notes_on_the_results": {"notes": ["Through its 4 Se, Cu shares corners with 12 Rh. Through its 4 Se, Rh1 shares corners with 12 Rh (Rh–Se–Rh 122°). Through its 6 Se, Rh2 shares edges with 6 Rh, and corners with 3 Cu and 3 Rh (Rh–Se–Rh 122°).", "Only some starts reach its moments, and DFT often gives such a metal moments that the real one lacks, so this one's may not be real.", "In its magnetic order, a distortion strains the crystal by up to 1.5% and shifts atoms by up to 0.06 Å, which is averaged out in the structure that is given."]}, "run_times": {"relaxation_and_ground_state": ["The learned potential PET-MAD, first guess at the structure, which DFT may not use (14 atoms): 11 s on 4 vCPUs (Intel Xeon).", "r²SCAN single point, 10 runs: from 9 s (14 atoms, 5×5×5 k-mesh, light settings) to 71 s (28 atoms, 36 k-points, spin-polarised, light settings) on 4 vCPUs (AMD EPYC), summing to 5.0 min.", "r²SCAN single point, 6 runs (28 atoms, spin-polarised): from 17 s (36 k-points, light settings) to 71 s (216 k-points) on 16 vCPUs (AMD EPYC), summing to 3.5 min.", "r²SCAN relaxation, 3 runs (spin-polarised): from 22 s (14 atoms, 5×5×5 k-mesh, 5 steps) to 2.5 min (28 atoms, 72 k-points, 9 steps) on 16 vCPUs (AMD EPYC), summing to 3.3 min.", "r²SCAN single point (28 atoms, 64 k-points, spin-polarised, light settings): 1.9 min on 16 vCPUs (AMD EPYC).", "r²SCAN single point with band energies (28 atoms, 216 k-points, bands at 66 k-points, spin-polarised): 2.1 min on 16 vCPUs (AMD EPYC).", "Together these used 3.2 vCPU-hours."]}}